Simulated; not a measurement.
{"formula": "EuAgScS3", "space_group": "C2/m", "property": "relaxed structure and formation energy", "method": {"name": "r²SCAN", "program": "dft", "known_error": "On compounds other than oxides and halides in our tests, it missed measured formation enthalpies by 0.06 eV per atom and volumes by 1.6% on average. Its competing phases and elements may have used any of our builds. Put on one zero, their energies agreed within 0.13 meV per atom in nine of ten, but about one magnetic run in fifty ended in another state."}, "notes": ["A learned potential took the relaxation's first steps, and DFT finished it. No distortion of lower symmetry was looked for, except any that an order of spins or orbitals brings, so the crystal may be unstable against one.", "The hull is built from a list of measured and predicted phases of these elements, in the same method. Most of those were relaxed by a learned potential and then loosely by DFT, which in a few left the potential's cell as it was.", "In our tests the cohesive energies of 22 transition metals missed by 0.4 eV per atom on average, and a compound carries its elements' errors in proportion.", "A label such as S1 counts that element's sites, in the structure's order.", "Our list of phases has no other structure of this formula, so none was compared.", "r²SCAN can make the volume of a compound of divalent Eu 5% too small.", "r²SCAN can choose the wrong magnetic order in a metal."], "caution": "Some of these results are doubtful; see the notes after them.", "structure": {"cell": {"a": 16.751, "b": 3.811, "c": 8.156, "beta": 103.13}, "sites": [["Ag", "4i", 0.024, 0, 0.7134], ["Eu", "4i", 0.3649, 0, 0.9263], ["Sc", "4i", 0.3329, 0, 0.4134], ["S", "2a", 0, 0, 0], ["S", "2d", 0, 0.5, 0.5], ["S", "4i", 0.1741, 0, 0.3683], ["S", "4i", 0.1832, 0, 0.8145]], "relaxed_in": "r²SCAN", "before_relaxation": {"source": "a calculated one from the Open Quantum Materials Database", "space_group": "C2/m", "cell": {"a": 16.751, "b": 3.798, "c": 8.164, "beta": 103.16}, "sites": [["Ag", "4i", 0.0268, 0, 0.7164], ["Eu", "4i", 0.3663, 0, 0.9277], ["Sc", "4i", 0.333, 0, 0.4134], ["S", "2a", 0, 0, 0], ["S", "2d", 0, 0.5, 0.5], ["S", "4i", 0.1739, 0, 0.3678], ["S", "4i", 0.1851, 0, 0.8156]]}}, "values": {"formation_energy_eV_per_atom": -1.754, "energy_above_hull_meV_per_atom": 51, "cohesive_energy_eV_per_atom": 4.74, "band_gap_eV": 0.0, "states_at_fermi_level_per_eV_per_atom": 0.25, "unenhanced_sommerfeld_coefficient_mJ_per_K2_per_mol_of_atoms": 0.6, "density_g_per_cm3": 5.25, "volume_Å3_per_atom": 21.13, "magnetic_order": "antiferromagnetic", "kind_of_order_is_decided_in_this_method": false, "net_moment_μB_per_formula_unit": 0.0, "dimensions_of_bonding": 3, "is_polar": false, "nearest_neighbours_Å": {"Ag–S": 2.46, "Sc–S": 2.6, "Eu–S": 2.91}, "neighbours": {"Ag": "5 S (4 at 2.46 to 2.61 and 1 at 3.23 Å), 1 Ag at 3.39 Å and 2 Sc at 3.40 Å [distorted AgS₅ trigonal bipyramid]", "Eu": "7 S at 2.91 to 3.09 Å, 2 Ag at 3.64 Å and 2 Eu at 3.81 Å", "Sc": "6 S (1 at 2.60, 4 at 2.63 and 1 at 2.73 Å) and 2 Ag at 3.40 Å [ScS₆ octahedron, angles 84 to 97°]", "S1": "2 Ag at 2.46 Å (180° apart) and 4 Eu at 2.91 Å", "S2": "4 Ag at 2.55 Å and 2 Sc at 2.73 Å", "S3": "3 Sc (1 at 2.60 and 2 at 2.63 Å), 2 Eu at 3.02 Å and 1 Ag at 3.23 Å", "S4": "1 Ag at 2.61 Å, 2 Sc at 2.63 Å and 3 Eu (1 at 2.97 and 2 at 3.09 Å)"}, "shortest_distances_of_other_pairs_Å": {"Sc–Sc": 3.81}, "lowest_mixture_of_other_formulas": [{"formula": "EuSc2S4", "space_group": "Pnma", "share_of_atoms": 0.583, "formation_energy_eV_per_atom": -2.314, "structure_is_by_analogy": true}, {"formula": "Eu3Ag5S6", "space_group": "C2/m", "share_of_atoms": 0.389, "formation_energy_eV_per_atom": -1.172, "structure_is_by_analogy": true}, {"formula": "Ag", "share_of_atoms": 0.028}], "energy_above_that_mixture_meV_per_atom": 51}, "notes_on_the_results": {"notes": ["The states at the Fermi level are averaged over about 0.1 eV. Its bands overlap so little that this average may be what gives it most of them, so they and the Sommerfeld coefficient are only rough.", "Through its 5 S, Ag shares edges with 1 Ag, 4 Eu and 4 Sc, and corners with 5 Ag (Ag–S–Ag 97 to 180°), 1 Eu and 1 Sc. Through its 7 S, Eu shares faces with 2 Eu, edges with 4 Ag, 3 Eu and 4 Sc, and corners with 1 Ag, 2 Eu and 4 Sc. Through its 6 S, Sc shares edges with 4 Ag, 4 Eu and 4 Sc, and corners with 1 Ag, 4 Eu and 1 Sc (Sc–S–Sc 180°).", "The formation energy is relative to fcc Ag, distorted bcc Eu (antiferromagnetic in r²SCAN), hcp Sc (ferromagnetic in r²SCAN, unlike the real metal; the moments lower that metal by about 40 meV per Sc atom) and orthorhombic S₈.", "The magnetic order is undecided, since the lowest states are too close to rank with confidence.", "Any gap is under 0.05 eV, as the valence and conduction bands touch or nearly do. They are at most 0.01 eV apart. r²SCAN puts europium's filled 4f states too high, which often closes a gap. In that functional the crystal's electrons nearly fill whole bands, so the real one may well be a semiconductor."]}, "run_times": {"relaxation_and_ground_state": ["The learned potential PET-OMat, first guess at the structure, which DFT may not use (12 atoms): 7 s on 4 vCPUs (Intel Xeon).", "r²SCAN single point (12 atoms, 36 k-points, spin-polarised): 12 s on 4 vCPUs (AMD EPYC).", "r²SCAN single point, 14 runs (spin-polarised): from 14 s (12 atoms, 200 k-points, light settings) to 79 s (24 atoms, 100 k-points, light settings) on 16 vCPUs (Intel Xeon), summing to 8.3 min.", "r²SCAN relaxation (12 atoms, 160 k-points, spin-polarised, 6 steps): 23 s on 16 vCPUs (Intel Xeon).", "r²SCAN single point with band energies, 2 runs (24 atoms, 196 k-points, spin-polarised): 82 s (bands at 44 k-points) and 2.3 min (bands at 146 k-points) on 16 vCPUs (Intel Xeon).", "Together these used 3.3 vCPU-hours."]}}